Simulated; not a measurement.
{"formula": "La2ZnPtO6", "space_group": "P2_1/c", "property": "point defect", "of": {"defect": "Pt on Zn's site"}, "method": {"name": "HSE06 supercell at one k-point, with the atoms held where r²SCAN left them after a search in PBEsol, and corrected for its size", "program": "VASP 6.6.1, with our DFT code for the band gap and the permittivities, and pydefect 0.10.1 for the correction", "known_error": "This sort of defect wasn't checked systematically, but donors' levels deeper than 0.1 eV were 0.3 eV from measured ones on average, and anion vacancies' 0.5 eV."}, "notes": ["Charges from +4 to −2 were calculated, in a supercell of 80 atoms whose images lie 11.2 Å apart. There, at one mean-value k-point, away from Γ, VASP relaxed 23 defect structures with PBEsol, and then, with r²SCAN, the best at each charge that the defect held. A relaxation stops, often at its first step in the second functional, once it is predicted to gain under 4 meV more in the first or 8 meV in the second, and that gain is counted. One that runs out of steps may have up to 50 meV left. The size correction (after Kumagai and Oba) uses a static permittivity of 20 to 21 by axis.", "Each charge's spin was chosen at a k-point that splits degenerate levels, and in PBEsol unless another came close there, so a higher one may be the true one. Only the nearest neighbours are listed, so longer bonds may be left out.", "In such a compound of Pt, HSE06's gap may be too wide as well as too narrow, and the levels' depths err with it.", "The remaining notes are on the crystal's structure and ground state.", "The gap of an oxide of Zn, Cd, In or tetravalent Sn in r²SCAN is often half the real one."], "caution": "Some of these results are doubtful; see the notes after them.", "structure": {"cell": {"a": 5.591, "b": 5.7, "c": 9.703, "beta": 125.19}, "sites": [["La", "4e", 0.2607, 0.0494, 0.7495], ["Zn", "2a", 0, 0, 0], ["Pt", "2d", 0.5, 0, 0.5], ["O", "4e", 0.1648, 0.0213, 0.2525], ["O", "4e", 0.2553, 0.7037, 0.0464], ["O", "4e", 0.3462, 0.2106, 0.0475]], "relaxed_in": "r²SCAN", "starting_structure": "a calculated one from the Open Quantum Materials Database"}, "values": {"host_band_gap_eV": 3.35, "stable_charges": null, "transition_levels": [{"charges": "+2/+1", "above_valence_band_eV": 1.71, "below_conduction_band_eV": 1.64}, {"charges": "+1/0", "above_valence_band_eV": 2.13, "below_conduction_band_eV": 1.22}, {"charges": "0/-1", "above_valence_band_eV": 3.06, "below_conduction_band_eV": 0.29}, {"charges": "-1/-2", "above_valence_band_eV": null, "below_conduction_band_eV": null}]}, "ground_state": {"method": "r²SCAN", "program": "our DFT code", "energy_above_hull_meV_per_atom": 0, "magnetic_order": "none"}, "notes_on_the_results": {"notes": ["VASP then ran HSE06 on five of the defect's structures and on the perfect cell, with the atoms held. Those are the states that were stable in r²SCAN or might become so, with any other spin that lay lowest in PBEsol but that neither of the two could hold, and the hybrid hasn't tested any other charge. The valence-band top is the perfect cell's highest level, moved by r²SCAN's step from its k-point to the true top, and the gap of 3.3 eV is HSE06's by our DFT code. These values leave out spin–orbit coupling, which narrows the ground state's gap by 0.10 eV.", "The study in r²SCAN has these doubts. At a charge of −2, but for the move of the conduction-band bottom to HSE06's, electrons are bound hardly more deeply than in the perfect crystal, if at all, and may lie on the host. So that charge isn't counted. Whether a charge more negative than −1 is stable isn't known, since that turns on an energy that this method can't give. The hybrid ran only on its structures, so a level beside a charge of −2 isn't settled here either.", "As the Fermi level rises through the gap, the defect's charge seems to go from +2 to +1, then 0, then −1, then −2. (+2/+1) lies 1.71 eV above the valence-band top and 1.64 eV below the conduction-band bottom. (+1/0) lies 2.13 eV above the valence-band top and 1.22 eV below the conduction-band bottom. (0/−1) lies 3.06 eV above the valence-band top and 0.29 eV below the conduction-band bottom. (−1/−2) isn't settled, and came out 3.24 eV above the valence-band top and 0.10 eV below the conduction-band bottom.", "Counting from the valence-band top, the study from r²SCAN's energies, in the same gap, has (+2/+1) at 1.80 eV; (+1/0) at 2.12 eV; (0/−1) at 2.75 eV; (−1/−2) at 2.93 eV. Not all of that study's levels are settled.", "At a charge of +2, it has 6 O at 2.05 Å, where Zn had 6 O at 2.07 to 2.09 Å. At a charge of +1, with one unpaired electron and 56% of the atoms' spin on one Pt, it has 6 O at 2.05 to 2.19 Å, where Zn had 6 O at 2.07 to 2.09 Å. At a charge of 0, with two unpaired electrons and 58% of the atoms' spin on one Pt, it has 6 O at 2.14 Å, where Zn had 6 O at 2.07 to 2.09 Å. At a charge of −1, with one unpaired electron and 46% of the atoms' spin on one Pt, it has 6 O at 2.12 to 2.20 Å, where Zn had 6 O at 2.07 to 2.09 Å. At a charge of −2, it has 6 O at 2.08 to 2.19 Å, where Zn had 6 O at 2.07 to 2.09 Å.", "Where Pt has a partly filled d or f shell, its levels are less sure, since its structures and spins come from semilocal functionals, and a hybrid too can misplace such a shell. That near the conduction-band bottom, and at so high a charge, (−1/−2) may not lie in the gap at all, given the error of the correction for the cell's size."]}, "run_times": {"this_property": ["Our DFT code, r²SCAN single point (20 atoms, 36 k-points): 14 s on 4 vCPUs (AMD EPYC).", "Our DFT code, HSE06 single point (20 atoms, 32 k-points): 90 s on 16 vCPUs (AMD EPYC).", "Our DFT code, r²SCAN single point with band energies (20 atoms, 72 k-points, bands at 4 k-points): 20 s on 4 vCPUs (AMD EPYC).", "Our DFT code, r²SCAN DFPT Γ-point phonons, permittivity and Born charges with their ground state (20 atoms, 75 k-points, further k-points of its own for the field's response): 84 s on 16 vCPUs (AMD EPYC).", "pydefect, finite-size charge corrections, 25 runs: 2 to 5 s each on 4 vCPUs, summing to 67 s.", "Its runs, timed or not, include those on the perfect crystal, and the semilocal search for the defect's structures."]}}